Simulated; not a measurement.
{"material": "GaN with Zn on 4.17% of the cation sites and Ge on 4.17% of the cation sites, stress-free", "series": ["GaN with 2 Zn on cation sites and 2 X on cation sites, in a cell of 48 formula units, stress-free: the element X changes", "GaN with 2 X on cation sites and 2 Ge on cation sites, in a cell of 48 formula units, stress-free: the element X changes", "GaN with n Zn on cation sites and n Ge on cation sites, in a cell of 48 formula units, stress-free: the number n changes"], "method": "Plane-wave PAW DFT in our DFT code, with static nuclei, in a neutral periodic cell of 48 formula units, Ga44Zn2Ge2N48. Structures were searched with the learned potential PET-MAD, which also proposed the steps, and relaxed on r²SCAN+rVV10's forces at the k-point (¼, ¼, ¼). Values in r²SCAN, PBEsol and LDA are each relaxed again in that functional, on its own lattice, and HSE06's are single points on the r²SCAN+rVV10 structures. Energies, gaps and charges are taken on four k-points that include Γ, after a search for lower electronic states, which also tries spin in the main method, and in the others if the gap is narrow. A gap is between the last filled and the first empty level there, a defect's included. The smooth cutoff is centred at 570 eV, or 510 eV in HSE06. The cell's size and c/a are free, and it keeps its hexagonal or cubic shape. The cations are in one fixed quasi-random arrangement. Coordinations are Hoppe's effective ones, with their weighted bond lengths. The layered structure is the wurtzite's own cell, relaxed with each column's mean buckling held at zero, so it needn't be a minimum. Rock salt and zinc blende have a quasi-random arrangement of their own. Two cells' levels are lined up by the mean electrostatic potential at their N atoms. There is no vibrational, surface or interface energy.", "known_errors": ["The checks against measurements give mean differences, for r²SCAN+rVV10 unless another method is named. Our marks were set beforehand. A value's is in brackets, and changes between compositions or stresses have to be within 50% of their size, with 80% going the right way.", "The lattice constant a, against AlScN and GaScN films: 0.8% off on 13 values (mark 1%); the changes are 31% off; 9 of 9 go the right way. This met our marks.", "The ratio c/a, against AlScN, AlBN, GaScN and ZnMgO films: 0.9% off on 20 values (mark 1.5%); the changes are 33% off; 12 of 12 go the right way. This met our marks.", "The HSE06 gap, against AlScN, AlBN, AlYN and ZnMgO films: 12% off on 13 values (mark 10%); the changes are 39% off; 7 of 8 go the right way. This missed our marks.", "The dopant's share past which rock salt is lower than wurtzite, against where it first appears in films: 33% off on 4 values (mark 25%). This missed our marks. It's 49% against 35 to 40% in AlScN, 37% against 58% in ZnMgO, and 19% against 30% in AlCrN.", "Other dopants weren't checked, nor the effects of vacancies or strain.", "VASP's r²SCAN+rVV10 differs by 1% on 7 energies (of 339 meV per formula unit on average).", "In undoped crystals, on 33 energies (of 350 meV per formula unit on average), the differences from the RPA are 3% for r²SCAN+rVV10, 5% for r²SCAN, 9% for PBEsol, 6% for LDA and 4% for HSE06.", "A doped cell's stress-free phases are searched twice, the second time harder. So a lower form may remain.", "Another quasi-random arrangement of the dopants changed 36 energies between phases by 5% on average, and 27 meV per formula unit at most."], "energy_over_the_wurtzite_phase_meV_per_formula_unit": {"layered hexagonal (held flat)": {"r²SCAN+rVV10": 480.5, "r²SCAN": 486.0, "PBEsol": 457.1, "LDA": 475.3, "HSE06": 481.0, "methods_agree_on_the_sign": "yes"}, "rock salt": {"r²SCAN+rVV10": 874.8, "r²SCAN": 930.0, "PBEsol": 842.0, "LDA": 861.7, "HSE06": 938.1, "methods_agree_on_the_sign": "yes"}, "zinc blende": {"r²SCAN+rVV10": 19.2, "r²SCAN": 19.5, "PBEsol": 16.7, "LDA": 16.2, "HSE06": 24.7, "methods_agree_on_the_sign": "yes"}}, "lowest_of_these": {"r²SCAN+rVV10": "wurtzite", "r²SCAN": "wurtzite", "PBEsol": "wurtzite", "LDA": "wurtzite", "HSE06": "wurtzite"}, "changes": {"from": "GaN, stress-free", "the layered hexagonal (held flat) phase's energy over the wurtzite phase's, in meV per formula unit": {"r²SCAN+rVV10": -9.7, "r²SCAN": -9.4, "PBEsol": -11.0, "LDA": -11.7, "HSE06": -8.7, "methods_agree_on_the_sign": "yes"}, "the rock salt phase's energy over the wurtzite phase's, in meV per formula unit": {"r²SCAN+rVV10": -16.5, "r²SCAN": -17.1, "PBEsol": -18.5, "LDA": -18.9, "HSE06": -17.0, "methods_agree_on_the_sign": "yes"}, "the zinc blende phase's energy over the wurtzite phase's, in meV per formula unit": {"r²SCAN+rVV10": 5.5, "r²SCAN": 5.5, "PBEsol": 5.1, "LDA": 5.4, "HSE06": 5.8, "methods_agree_on_the_sign": "yes"}, "the wurtzite phase's gap, in eV": {"r²SCAN+rVV10": -0.26, "r²SCAN": -0.26, "PBEsol": -0.25, "LDA": -0.26, "HSE06": -0.23, "methods_agree_on_the_sign": "yes"}, "the wurtzite phase's last filled and first empty levels, in eV": {"HSE06": [0.19, -0.04]}}, "phases": {"wurtzite": {"search": "PET-MAD relaxed 51 starts, of which 51 kept this phase, and r²SCAN+rVV10 refined 2.", "r²SCAN+rVV10": {"a_A": 3.177, "c_A": 5.177, "c_over_a": 1.629, "mean_u": 0.3766, "least_and_most_buckling_of_a_column_A": [0.59, 0.68], "volume_per_cation_site_A3": 22.63, "by_element": {"Ga": {"coordination": 4.0, "bond_A": 1.943, "bader_charge_e": 1.67}, "Zn": {"coordination": 4.0, "bond_A": 2.016, "bader_charge_e": 1.12}, "Ge": {"coordination": 4.0, "bond_A": 1.878, "bader_charge_e": 2.07}, "N": {"coordination": 4.0, "bond_A": 1.942, "bader_charge_e": -1.66}}}, "r²SCAN": {"a_A": 3.184, "c_A": 5.187}, "PBEsol": {"a_A": 3.183, "c_A": 5.188}, "LDA": {"a_A": 3.153, "c_A": 5.143}, "gap_eV": {"r²SCAN+rVV10": 2.11, "r²SCAN": 2.1, "PBEsol": 1.64, "LDA": 1.87, "HSE06": 3.03}}, "layered hexagonal (held flat)": {"r²SCAN+rVV10": {"a_A": 3.301, "c_A": 4.709, "c_over_a": 1.427, "mean_u": 0.5, "least_and_most_buckling_of_a_column_A": [0.0, 0.0], "volume_per_cation_site_A3": 22.21, "by_element": {"Ga": {"coordination": 3.5, "bond_A": 1.934, "bader_charge_e": 1.71}, "Zn": {"coordination": 3.3, "bond_A": 1.98, "bader_charge_e": 1.14}, "Ge": {"coordination": 4.0, "bond_A": 1.908, "bader_charge_e": 2.12}, "N": {"coordination": 3.5, "bond_A": 1.934, "bader_charge_e": -1.7}}}, "r²SCAN": {"a_A": 3.301, "c_A": 4.752}, "PBEsol": {"a_A": 3.306, "c_A": 4.729}, "LDA": {"a_A": 3.278, "c_A": 4.678}, "gap_eV": {"r²SCAN+rVV10": 1.79, "r²SCAN": 1.75, "PBEsol": 1.3, "LDA": 1.57, "HSE06": 2.63}, "last_filled_and_first_empty_levels'_shifts_from_the_wurtzite_phase_eV": {"HSE06": [0.35, -0.05]}}, "rock salt": {"search": "PET-MAD relaxed 51 starts, of which 51 kept this phase, and r²SCAN+rVV10 refined 2.", "r²SCAN+rVV10": {"a_A": 4.213, "volume_per_cation_site_A3": 18.69, "by_element": {"Ga": {"coordination": 6.0, "bond_A": 2.104, "bader_charge_e": 1.76}, "Ge": {"coordination": 6.0, "bond_A": 2.034, "bader_charge_e": 2.13}, "Zn": {"coordination": 6.0, "bond_A": 2.185, "bader_charge_e": 1.23}, "N": {"coordination": 5.9, "bond_A": 2.103, "bader_charge_e": -1.75}}}, "r²SCAN": {"a_A": 4.222}, "PBEsol": {"a_A": 4.223}, "LDA": {"a_A": 4.185}, "gap_eV": {"r²SCAN+rVV10": 0.77, "r²SCAN": 0.75, "PBEsol": 0.23, "LDA": 0.24, "HSE06": 1.59}, "last_filled_and_first_empty_levels'_shifts_from_the_wurtzite_phase_eV": {"HSE06": [0.17, -1.28]}}, "zinc blende": {"search": "PET-MAD relaxed 51 starts, of which 51 kept this phase, and r²SCAN+rVV10 refined 2.", "r²SCAN+rVV10": {"a_A": 4.491, "volume_per_cation_site_A3": 22.64, "by_element": {"Ga": {"coordination": 4.0, "bond_A": 1.943, "bader_charge_e": 1.66}, "Ge": {"coordination": 4.0, "bond_A": 1.877, "bader_charge_e": 2.06}, "Zn": {"coordination": 4.0, "bond_A": 2.01, "bader_charge_e": 1.11}, "N": {"coordination": 4.0, "bond_A": 1.942, "bader_charge_e": -1.65}}}, "r²SCAN": {"a_A": 4.501}, "PBEsol": {"a_A": 4.499}, "LDA": {"a_A": 4.458}, "gap_eV": {"r²SCAN+rVV10": 1.54, "r²SCAN": 1.53, "PBEsol": 1.11, "LDA": 1.33, "HSE06": 2.48}, "last_filled_and_first_empty_levels'_shifts_from_the_wurtzite_phase_eV": {"HSE06": [0.36, -0.2]}}}, "r²SCAN+rVV10_structure_of_the_wurtzite_phase": {"cell_A": [[9.532, 0.0, 0.0], [0.0, 11.006, 0.0], [0.0, 0.0, 10.354]], "fractional_positions": {"Ga": "0.0001 0.0002 0.9998; 0.1673 0.2500 0.9990; 0.9998 0.1667 0.2499; 0.1668 0.4157 0.2488; 0.0023 0.9997 0.5000; 0.1691 0.2477 0.5007; 0.0002 0.1669 0.7497; 0.1668 0.4159 0.7488; 0.0004 0.4995 0.9989; 0.1668 0.7502 0.9990; 0.0015 0.6655 0.2511; 0.1668 0.9172 0.2517; 0.9984 0.5003 0.5024; 0.1644 0.7519 0.5014; 0.9997 0.6665 0.7498; 0.1674 0.9178 0.7504; 0.3333 0.0001 0.9989; 0.5002 0.2510 0.9994; 0.3336 0.1665 0.2509; 0.4976 0.4163 0.2491; 0.4976 0.2472 0.5023; 0.3350 0.1652 0.7499; 0.3345 0.4992 0.9990; 0.5006 0.7494 0.9972; 0.3318 0.6653 0.2494; 0.5005 0.9186 0.2519; 0.5002 0.7524 0.5005; 0.3331 0.6674 0.7484; 0.4988 0.9176 0.7497; 0.6666 0.0003 0.9994; 0.8329 0.2496 0.9990; 0.6665 0.1670 0.2505; 0.8352 0.4159 0.2505; 0.6647 0.9998 0.5007; 0.8332 0.2486 0.5011; 0.6648 0.1667 0.7491; 0.8317 0.4169 0.7496; 0.6657 0.4998 0.9975; 0.8329 0.7502 0.9978; 0.8326 0.9192 0.2517; 0.6682 0.4993 0.5022; 0.8351 0.7524 0.5001; 0.6674 0.6660 0.7488; 0.8337 0.9175 0.7495", "Zn": "0.3330 0.0004 0.5020; 0.5017 0.4155 0.7508", "Ge": "0.3325 0.5003 0.5014; 0.6668 0.6668 0.2504", "N": "0.9991 0.9995 0.1879; 0.1661 0.2501 0.1877; 0.0005 0.1677 0.4380; 0.1707 0.4204 0.4396; 0.0001 0.0005 0.6885; 0.1670 0.2499 0.6884; 0.0000 0.1669 0.9383; 0.1672 0.4173 0.9371; 0.0004 0.4999 0.1883; 0.1670 0.7494 0.1880; 0.9989 0.6653 0.4384; 0.1616 0.9127 0.4360; 0.0000 0.4996 0.6893; 0.1657 0.7504 0.6889; 0.9994 0.6666 0.9391; 0.1657 0.9161 0.9397; 0.3340 0.9989 0.1876; 0.5012 0.2510 0.1890; 0.3330 0.1725 0.4349; 0.4948 0.4211 0.4398; 0.3328 0.9989 0.6959; 0.4997 0.2449 0.6866; 0.3336 0.1672 0.9397; 0.5002 0.4174 0.9452; 0.3323 0.5003 0.1887; 0.5050 0.7461 0.1898; 0.3332 0.6618 0.4395; 0.5051 0.9129 0.4358; 0.3277 0.5032 0.6799; 0.5008 0.7494 0.6875; 0.3334 0.6663 0.9374; 0.5007 0.9154 0.9398; 0.6669 0.0003 0.1876; 0.8327 0.2509 0.1878; 0.6663 0.1674 0.4380; 0.8336 0.4157 0.4377; 0.6673 0.9989 0.6888; 0.8332 0.2500 0.6888; 0.6665 0.1664 0.9382; 0.8330 0.4169 0.9392; 0.6671 0.5057 0.1917; 0.8281 0.7475 0.1903; 0.6675 0.6662 0.4319; 0.8332 0.9178 0.4386; 0.6725 0.5037 0.6854; 0.8338 0.7509 0.6874; 0.6672 0.6666 0.9380; 0.8335 0.9163 0.9388"}}, "run_times": ["one phase's search with PET-MAD, and its r²SCAN+rVV10 relaxations in our DFT code, 6 runs (96 atoms): 102 to 227 s each on 8 vCPUs (AMD EPYC 9755, Intel Xeon, Intel Xeon 6975P-C).", "one route's r²SCAN+rVV10 relaxations and elastic bands in our DFT code, with starts and steps from PET-MAD (96 atoms): 920 s on 8 vCPUs (AMD EPYC 9755).", "r²SCAN+rVV10 single points in our DFT code, with a search for lower electronic states and Bader charges (96 atoms): 793 s on 8 vCPUs (AMD EPYC 9755).", "the phases, bands and saddle relaxed again in r²SCAN, in our DFT code, with steps from PET-MAD (96 atoms): 1,032 s on 8 vCPUs (AMD EPYC 9755).", "r²SCAN single points in our DFT code, with a search for lower electronic states (96 atoms): 197 s on 8 vCPUs (AMD EPYC 9755).", "the phases, bands and saddle relaxed again in PBEsol, in our DFT code, with steps from PET-MAD (96 atoms): 408 s on 8 vCPUs (AMD EPYC 9755).", "PBEsol single points in our DFT code, with a search for lower electronic states (96 atoms): 172 s on 8 vCPUs (AMD EPYC 9755).", "the phases, bands and saddle relaxed again in LDA, in our DFT code, with steps from PET-MAD (96 atoms): 380 s on 8 vCPUs (AMD EPYC 9755).", "LDA single points in our DFT code, with a search for lower electronic states (96 atoms): 159 s on 8 vCPUs (AMD EPYC 9755).", "HSE06 single points in our DFT code, with a search for lower electronic states (96 atoms): 58 s on one H100."]}